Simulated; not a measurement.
{"formula": "Y3ZrAl8", "space_group": "P3m1", "property": "orbital make-up of the electronic states", "method": {"name": "r²SCAN, with Löwdin's projections of the states", "program": "our DFT code", "known_error": "In our tests on 61 crystals, our DFT code and VASP agreed within 0.05 eV on a centre and 1 point on a share nine times in ten, but another choice of orbitals often changes a share by 10 to 60% of itself, and typically moves a centre by 0.1 eV, or by 0.3 for an early metal's d and 0.7 for a metal's p."}, "notes": ["Our DFT code projects the states on free atoms' orbitals, made orthogonal by Löwdin's method, and our own script averages over energy, so counts and shares are approximate.", "A shell's centre is the mean energy of the middle 80% of its filled states, over all its element's atoms, and its marks are the means around their 10% and 90% points. Its count includes its share of the bonds, so a formally empty shell has one too.", "Energies are from the Fermi level, and states are counted down to −17 eV. A shell may have gaps between its marks, so its centre is a mean and needn't be a level. Weight in a distant band can pull a mark far out, and the centre too.", "Densities of states are of both spins, and are converged to about 5%, except beside narrow peaks and in dips. Those at the Fermi level are averaged over about 0.1 eV, so beside a steep edge they take in its tail.", "The rest of the states lies in shells that aren't named, such as most elements' outer s, or in no orbital, as between the atoms. Most metals' empty p shells aren't projected on, so their neighbours' counts and shares take in part of that weight.", "The d shell of Y is wide enough to take in part of the neighbours' states, so its weight in the filled states and at the Fermi level can be too high."], "caution": "The crystal's structure or ground state is in some doubt; see the notes after the results.", "structure": {"cell": {"a": 5.453, "c": 9.093}, "sites": [["Y", "1a", 0, 0, 0], ["Y", "1a", 0, 0, 0.3674], ["Y", "1b", "1/3", "2/3", 0.5048], ["Zr", "1b", "1/3", "2/3", 0.867], ["Al", "1c", "2/3", "1/3", 0.4371], ["Al", "1c", "2/3", "1/3", 0.9351], ["Al", "3d", 0.4961, 0.5039, 0.1798], ["Al", "3d", 0.8365, 0.1635, 0.6916]], "relaxed_in": "r²SCAN", "starting_structure": "a calculated one from the Alexandria database"}, "values": {"filled_shells": {"Y 4d": {"electrons_per_atom": 2.3, "centre_eV": -1.86, "lower_mark_eV": -5.4, "upper_mark_eV": -0.3}, "Zr 4d": {"electrons_per_atom": 3.1, "centre_eV": -1.49, "lower_mark_eV": -4.4, "upper_mark_eV": -0.3}, "Al 3p": {"electrons_per_atom": 2.2, "centre_eV": -3.18, "lower_mark_eV": -7.1, "upper_mark_eV": -0.8}}, "states_at_the_fermi_level_per_eV_per_atom": 0.46, "mean_states_per_eV_per_atom_in_ranges_from_the_fermi_level": {"−1.5 to 0 eV": 0.56, "−0.3 to 0 eV": 0.52, "0 to 0.3 eV": 0.39, "0 to 1.5 eV": 0.45}, "shares_at_the_fermi_level_percent": {"Y 4d": 43, "Al 3p": 26, "Zr 4d": 21, "the rest": 10}, "states_at_the_fermi_level_per_eV_per_atom_of_its_element": {"Y 4d": 0.79, "Zr 4d": 1.18, "Al 3p": 0.18}}, "ground_state": {"method": "r²SCAN", "program": "our DFT code", "energy_above_hull_meV_per_atom": 30, "magnetic_order": "none"}, "notes_on_the_results": {"notes": ["Within 1.5 eV of the Fermi level the density of states, per eV and atom and averaged over about 0.1 eV, is highest (0.72) at +1.30 eV. Within 1.5 eV of the Fermi level it is lowest (0.27) at +0.65 eV.", "The remaining notes are on the crystal's structure and ground state.", "Another structure of this formula, one from Alexandria in space group R3m, lies 13 meV per atom below the crystal."]}, "run_times": {"this_property": ["Our DFT code, r²SCAN single point with density of states (12 atoms, 256 k-points, 1,568-point k-mesh for the density of states): 20 s on 16 vCPUs (AMD EPYC)."]}}